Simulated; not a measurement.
{"formula": "CsMgH3", "space_group": "R-3m", "property": "point defect", "of": {"defect": "interstitial Mg"}, "method": {"name": "DD-RSH-CAM supercell at one k-point, with the atoms held where r²SCAN left them after a search in PBEsol, and corrected for its size", "program": "VASP 6.6.1, with our DFT code for the band gap and the permittivities, and pydefect 0.10.1 for the correction"}, "notes": ["Charges from +2 to 0 were calculated, in a supercell of 60 atoms whose images lie 10.3 Å apart. There, at one mean-value k-point, away from Γ, VASP relaxed seven defect structures with PBEsol, and then, with r²SCAN, the best at each charge that the defect held. A relaxation stops, often at its first step in the second functional, once it is predicted to gain under 4 meV more in the first or 8 meV in the second, and that gain is counted. One that runs out of steps may have up to 50 meV left. The size correction (after Kumagai and Oba) uses a static permittivity of 7.9.", "Only its likeliest places were calculated, so a lower one may have been missed. Only the nearest neighbours are listed, so longer bonds may be left out.", "The remaining notes are on the crystal's structure and ground state.", "The measured crystal that matches it was made under high pressure, and may be only metastable at normal pressure.", "The gap in r²SCAN is typically 20 to 30% too narrow, by our tests."], "caution": "Some of these results are doubtful; see the notes after them.", "values": {"host_band_gap_eV": 5.01, "stable_charges": [2, 1, 0], "further_charges_may_be_stable": true, "transition_levels": [{"charges": "+2/+1", "above_valence_band_eV": 3.43, "below_conduction_band_eV": 1.58}, {"charges": "+1/0", "above_valence_band_eV": 3.54, "below_conduction_band_eV": 1.47}]}, "structure": {"cell": {"a": 6.232, "c": 22.249}, "sites": [["Cs", "3a", 0, 0, 0], ["Cs", "6c", 0, 0, 0.2132], ["Mg", "3b", 0, 0, 0.5], ["Mg", "6c", 0, 0, 0.3791], ["H", "9e", 0.5, 0, 0], ["H", "18h", 0.1362, 0.8638, 0.5591]], "relaxed_in": "r²SCAN", "starting_structure": "a measured one, of the deuterated compound, from the Crystallography Open Database"}, "ground_state": {"method": "r²SCAN", "program": "our DFT code", "energy_above_hull_meV_per_atom": 0, "magnetic_order": "none"}, "notes_on_the_results": {"notes": ["VASP then ran DD-RSH-CAM on three of the defect's structures and on the perfect cell, with the atoms held. Those are the states that were stable in r²SCAN or might become so, and the hybrid hasn't tested any other charge. The valence-band top is the perfect cell's highest level, moved by r²SCAN's step from its k-point to the true top, and the gap of 5.0 eV is DD-RSH-CAM's by our DFT code. DD-RSH-CAM's share of exact exchange falls from 100% at short range to 30% at long range, which is the inverse of the crystal's electronic permittivity, and is half way between at 0.4 Å.", "As the Fermi level rises through the gap, the defect's charge goes from +2 to +1, then 0. (+2/+1) lies 3.43 eV above the valence-band top and 1.58 eV below the conduction-band bottom. (+1/0) lies 3.54 eV above the valence-band top and 1.47 eV below the conduction-band bottom. No negative state was found to be stable in the gap.", "Counting from the valence-band top, the study from r²SCAN's energies, in HSE06's gap of 3.7 eV, has (+2/+1) at 2.65 eV; (+1/0) at 3.06 eV. That puts (+2/+1) 1.03 eV and (+1/0) 0.62 eV below HSE06's conduction-band bottom.", "At a charge of +2, it has 3 H at 1.79 Å, and one Cs atom has moved 0.8 Å away from it. At a charge of +1, with one unpaired electron and 67% of the atoms' spin on one Mg and one Cs, it has 3 H at 1.88 Å, and one Cs atom has moved 1.2 Å away from it. At a charge of 0, it has 3 H at 1.77 to 1.99 Å, and one H atom has moved 1.4 Å off its site.", "No run was made at a negative charge, since the search stops where PBEsol shows no level of the defect's own for more electrons, so such a state isn't ruled out.", "The charge +1 is stable by only 0.05 eV, which is within this method's error, so it may not be stable at all.", "Another form of this crystal is 3 meV per atom lower, so this one may be unstable to a distortion that this supercell can't hold."], "on_the_method": {"known_error": "This sort of defect wasn't checked systematically, but donors' levels deeper than 0.1 eV were 0.4 eV from measured ones on average, and anion vacancies' 0.2 eV."}}, "run_times": {"this_property": ["Our DFT code, r²SCAN DFPT permittivity and Born charges with their ground state (15 atoms, 49 k-points, further k-points of its own for the field's response): 11 s on 16 vCPUs (AMD EPYC).", "Our DFT code, RPA@r²SCAN dielectric matrix at one q-point with its ground state (15 atoms, 4 k-points, 1,041 empty bands, 150 eV screening cutoff): 10 s on 16 vCPUs (AMD EPYC).", "Our DFT code, DD-RSH-CAM single point (15 atoms, 25 k-points): 12 s on 16 vCPUs (AMD EPYC).", "Our DFT code, DD-RSH-CAM's screened stand-in single point with band energies (15 atoms, 25 k-points, bands at 2 k-points): 40 s on 16 vCPUs (Intel Xeon).", "Our DFT code, r²SCAN single point (15 atoms, 49 k-points): 6 s on 4 vCPUs (Intel Xeon).", "Our DFT code, HSE06 single point with band energies (15 atoms, 25 k-points, bands at 2 k-points): 21 s on 16 vCPUs (AMD EPYC).", "Our DFT code, r²SCAN single point with band energies (15 atoms, 108 k-points, bands at 4 k-points): 10 s on 4 vCPUs (Intel Xeon).", "Our DFT code, r²SCAN DFPT Γ-point phonons, permittivity and Born charges with their ground state (15 atoms, 49 k-points, further k-points of its own for the field's response): 17 s on 16 vCPUs (AMD EPYC).", "pydefect, finite-size charge corrections, 9 runs: 2 to 3 s each on 4 vCPUs, summing to 24 s.", "Its runs, timed or not, include those on the perfect crystal, and the semilocal search for the defect's structures."]}}